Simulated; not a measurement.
{"formula": "RaGa2Br8", "space_group": "C2/m", "property": "relaxed structure and formation energy", "method": {"name": "r²SCAN+rVV10", "program": "dft", "known_error": "On crystals of molecules or chains in our tests, it missed measured formation enthalpies by 0.07 eV per atom and volumes by 3% on average."}, "notes": ["The values with spin–orbit coupling rest on a further run, with no atom moved. All the others leave it out.", "The hull is built from a list of measured and predicted phases of these elements, in the same method. Most of those were relaxed by a learned potential and then loosely by DFT, which in a few left the potential's cell as it was.", "A label such as Br1 counts that element's sites, in the structure's order.", "The formation energy is relative to bcc Ra, α-Ga and solid Br₂.", "Our list of phases has no other structure of this formula, so none was compared.", "Nearly all the compounds of Ra from which the hull is built are copies of like elements' compounds, so a missing competing phase is likelier than usual.", "Radium has no stable isotope, so this crystal is radioactive.", "The gap of a halide in r²SCAN+rVV10 is typically 25 to 35% too narrow, by our tests."], "caution": "Some of these results are doubtful; see the notes after them.", "values": {"formation_energy_eV_per_atom": -1.355, "energy_above_hull_meV_per_atom": 0, "cohesive_energy_eV_per_atom": 3.14, "band_gap_eV": 3.55, "gap_is_direct": true, "least_direct_gap_eV": 3.55, "density_g_per_cm3": 4.41, "volume_Å3_per_atom": 34.4, "magnetic_order": "none", "formation_energy_with_spin_orbit_eV_per_atom": -1.351, "band_gap_with_spin_orbit_eV": 3.46, "least_direct_gap_with_spin_orbit_eV": 3.46, "dimensions_of_bonding": 1, "is_polar": false, "nearest_neighbours_Å": {"Ga–Br": 2.33, "Ra–Br": 3.34}, "neighbours": {"Ra": "10 Br (2 at 3.34, 4 at 3.44 and 4 at 4.02 Å)", "Ga": "4 Br (2 at 2.33 and 2 at 2.34 Å) [GaBr₄ tetrahedron, angles 104 to 112°]", "Br1": "1 Ga at 2.34 Å and 1 Ra at 3.34 Å", "Br2": "1 Ga at 2.34 Å and 2 Ra at 4.02 Å", "Br3": "1 Ga at 2.33 Å and 1 Ra at 3.44 Å"}, "lowest_mixture_of_other_formulas": [{"formula": "GaBr3", "space_group": "P2_1/c", "share_of_atoms": 0.727, "formation_energy_eV_per_atom": -0.912, "structure_is_from": "the Materials Project"}, {"formula": "RaBr2", "space_group": "Pnma", "share_of_atoms": 0.273, "formation_energy_eV_per_atom": -2.511, "structure_is_by_analogy": true}], "energy_above_that_mixture_meV_per_atom": -8}, "structure": {"cell": {"a": 13.42, "b": 7.266, "c": 8.239, "beta": 109.62}, "sites": [["Ra", "2a", 0, 0, 0], ["Ga", "4i", 0.2019, 0, 0.6895], ["Br", "4i", 0.1804, 0, 0.3953], ["Br", "4i", 0.3852, 0, 0.8267], ["Br", "8j", 0.122, 0.2538, 0.7684]], "relaxed_in": "r²SCAN+rVV10", "before_relaxation": {"source": "a guess, made by putting other elements into another crystal's structure, with its cell estimated from like compounds, by learned potentials and a fit to DFT's volumes", "space_group": "C2/m", "cell": {"a": 14.528, "b": 8.945, "c": 6.882, "beta": 102.38}, "sites": [["Ra", "2a", 0, 0, 0], ["Ga", "4i", 0.2145, 0, 0.6751], ["Br", "4i", 0.2002, 0, 0.3274], ["Br", "4i", 0.3735, 0, 0.8166], ["Br", "8j", 0.133, 0.2085, 0.7593]]}}, "notes_on_the_results": {"notes": ["DFT reaches this structure both by itself and after a learned potential has taken the relaxation's first steps. No distortion of lower symmetry was looked for, except any that an order of spins or orbitals brings, so the crystal may be unstable against one.", "The crystal's relaxation moved far from the starting structure.", "Through its 10 Br, Ra shares edges with 2 Ra and 2 Ga, and corners with 6 Ga. Through its 4 Br, Ga shares an edge with 1 Ra, and corners with 3 Ra.", "The strongest bonds, judged by their lengths, form chains, and the shortest contact between those is Br–Br at 3.43 Å.", "No moments survive from a start with parallel spins.", "The band gap is direct, at Γ."]}, "run_times": {"relaxation_and_ground_state": ["The learned potential PET-MAD, first guess at the structure, which DFT may not use (11 atoms): 9 s on 4 vCPUs (Intel Xeon).", "r²SCAN+rVV10 single point, 3 runs (11 atoms): from 23 s (18 k-points) to 67 s (24 k-points, spin-polarised) on 4 vCPUs, summing to 2.4 min.", "r²SCAN+rVV10 relaxation, 4 runs (11 atoms): from 29 s (100 k-points, 2 steps) to 2.2 min (3×3×3 k-mesh, 13 steps) on 16 vCPUs (Intel Xeon), summing to 5.2 min.", "r²SCAN+rVV10 single point with band energies (11 atoms, 30 k-points, bands at 61 k-points): 20 s on 16 vCPUs (Intel Xeon).", "r²SCAN+rVV10 single point with band energies (11 atoms, 30 k-points, bands at 5 k-points): 24 s on 4 vCPUs (Intel Xeon).", "r²SCAN+rVV10+SOC single point with band energies (11 atoms, 18 k-points, bands at 9 k-points): 29 s on 16 vCPUs (Intel Xeon).", "Together these used 1.8 vCPU-hours."]}}